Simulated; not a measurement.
{"formula": "La5MgGa4", "space_group": "P4/mmm", "property": "electric field gradients and quadrupole couplings", "method": {"name": "r²SCAN", "program": "dft", "known_error": "In our tests on 74 crystals, 83 quadrupole couplings of various elements lay typically 10% from the measured ones, and within 25% four times in five, though small ones can be far off."}, "notes": ["The gradients are for atoms at rest. Vzz is the tensor's principal value of largest size. A coupling is the size of eQVzz/h, for the isotope's tabulated quadrupole moment Q (Stone, IAEA, INDC(NDS)-0833, 2021). A site's number counts its element's sites in the structure's order.", "At La1, La2, La3 and Mg, a coarser mesh of k-points may change the gradient by up to a quarter, or by 0.04 × 10²¹ V/m² where it is small."], "caution": "Some of these results are doubtful; see the notes after them.", "structure": {"cell": {"a": 3.782, "c": 19.418}, "sites": [["La", "1a", 0, 0, 0], ["La", "2g", 0, 0, 0.1937], ["La", "2g", 0, 0, 0.3859], ["Mg", "1d", 0.5, 0.5, 0.5], ["Ga", "2h", 0.5, 0.5, 0.0968], ["Ga", "2h", 0.5, 0.5, 0.2944]], "relaxed_in": "r²SCAN", "starting_structure": "a calculated one from the Alexandria database"}, "values": {"sites": {"La1": {"Vzz_1e21_V_per_m2": -0.45, "asymmetry": 0.0, "isotope": "139La", "quadrupole_coupling_size_MHz": 2.26, "highest_NQR_line_MHz": 0.485}, "La2": {"Vzz_1e21_V_per_m2": -0.5, "asymmetry": 0.0, "isotope": "139La", "quadrupole_coupling_size_MHz": 2.49, "highest_NQR_line_MHz": 0.534}, "La3": {"Vzz_1e21_V_per_m2": -2.29, "asymmetry": 0.0, "isotope": "139La", "quadrupole_coupling_size_MHz": 11.4, "highest_NQR_line_MHz": 2.44}, "Mg": {"Vzz_1e21_V_per_m2": 0.63, "asymmetry": 0.0, "isotope": "25Mg", "quadrupole_coupling_size_MHz": 3.02, "highest_NQR_line_MHz": 0.907}, "Ga1": {"Vzz_1e21_V_per_m2": -0.12, "asymmetry": 0.0, "Vzz_axis": "along c", "isotope": "69Ga", "quadrupole_coupling_size_MHz": 0.503, "highest_NQR_line_MHz": 0.252}, "Ga2": {"Vzz_1e21_V_per_m2": -2.59, "asymmetry": 0.0, "Vzz_axis": "along c", "isotope": "69Ga", "quadrupole_coupling_size_MHz": 10.7, "highest_NQR_line_MHz": 5.36}}}, "ground_state": {"method": "r²SCAN", "program": "dft", "energy_above_hull_meV_per_atom": 74, "magnetic_order": "none"}, "notes_on_the_results": {"notes": ["At Ga1, a coarser mesh of k-points changes the gradient by 30%.", "By Löwdin's projections, Ga1's p orbital along the axis of Vzz holds 0.71 electrons, and the two across it 0.70 each on average; Ga2's p orbital along the axis of Vzz holds 0.80 electrons, and the two across it 0.69 each on average. These counts move charge from anions to cations, so they compare only between sites with like neighbours, and to about 0.03 electron. In our tests an imbalance of under 0.2 electron followed the gradient poorly."]}, "run_times": {"this_property": ["r²SCAN single point with electric field gradients, 2 runs (10 atoms): 11 s (676 k-points) and 24 s (1,350 k-points) on 16 vCPUs (AMD EPYC).", "r²SCAN single point (10 atoms, 324 k-points): 34 s on 4 vCPUs (AMD EPYC).", "Together these used 12 vCPU-minutes."]}}